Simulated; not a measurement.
{"formula": "Sr2CuRh3O8", "space_group": "Cm", "property": "effective masses", "method": {"name": "r²SCAN without spin–orbit coupling or phonons, as the bare bands' conductivity masses, averaged over each edge's carriers at 300 K", "program": "The DFT code and BoltzTraP2 26.3.1"}, "notes": ["A carrier's mass is the harmonic mean over directions.", "The distance to the next band is the least at one k-point, among the states within 0.1 eV of the edge.", "The moments are held in their order, which a real crystal may have lost at 300 K. Another order, even of nearly the same energy, can halve or double a heavy mass.", "Values are capped at 50 mₑ. A heavier mass is only rough, and the interpolation's noise can make it far too light.", "The remaining notes are on the crystal's structure and ground state.", "r²SCAN binds monovalent Cu in oxides too weakly against divalent Cu and the metal, by about 0.1 eV for each Cu atom in our test against measurement. So it makes Cu₂O unstable against CuO and Cu, though the real one is stable.", "r²SCAN can choose the wrong magnetic order, or give one to a crystal that really has none."], "caution": "Some of these results are doubtful; see the notes after them.", "structure": {"cell": {"a": 10.519, "b": 6.346, "c": 7.015, "beta": 125.57}, "sites": [["Sr", "2a", 0, 0, 0], ["Sr", "2a", 0.3608, 0, 0.0935], ["Cu", "2a", 0.5502, 0, 0.6784], ["Rh", "2a", 0.0061, 0, 0.4978], ["Rh", "4b", 0.2561, 0.2515, 0.5023], ["O", "2a", 0.2455, 0, 0.6798], ["O", "2a", 0.2768, 0, 0.3408], ["O", "2a", 0.7313, 0, 0.6678], ["O", "2a", 0.7679, 0, 0.3256], ["O", "4b", 0.0244, 0.2163, 0.3096], ["O", "4b", 0.4998, 0.2809, 0.7022]], "relaxed_in": "r²SCAN", "starting_structure": "a calculated one from the Alexandria database"}, "values": {"electron_mass_mₑ": 15, "electron_masses_by_direction_mₑ": {"along b": 8.2, "at 16° from the normal to the ab plane": 14, "at 16° from a": "over 50"}, "electron_density_of_states_mass_mₑ": 10, "effective_density_of_conduction_states_at_300_K_per_cm3": 8.5e+20, "distance_to_the_next_conduction_band_of_its_spin_eV": 0.21, "hole_mass_mₑ": 4.3, "hole_masses_by_direction_mₑ": {"along a": 2.7, "along b": 3.5, "normal to the ab plane": 28}, "hole_density_of_states_mass_mₑ": 6.0, "effective_density_of_valence_states_at_300_K_per_cm3": 3.6e+20, "distance_to_the_next_valence_band_of_its_spin_eV": 0.0}, "ground_state": {"method": "r²SCAN", "program": "dft", "energy_above_hull_meV_per_atom": 82, "magnetic_order": "antiferromagnetic"}, "notes_on_the_results": {"notes": ["Electrons: 8.16 mₑ along b, 14.3 at 16° from the normal to the ab plane and 83 at 16° from a, with a harmonic mean of 14.7. Their density-of-states mass, with all bands and valleys, is 10.5 mₑ. At the edge's own wavevector, the next band of its spin lies 0.33 eV higher. Among the states within 0.1 eV of the edge, that vertical distance falls to about 0.21 eV.", "The gap of these bands, 0.26 eV, is well under HSE06's, 0.92, but HSE06 can overstate the gaps of such compounds, so either may be the nearer.", "The real crystal may be a metal, without these band edges.", "The magnetic cell is twice as large as the crystal's primitive cell. That folds the bands, so the next band can be the same one, brought from another wavevector.", "The remaining notes are on the crystal's structure and ground state.", "The crystal's relaxation began in space group R3m with 14 atoms in the primitive cell, and didn't keep that symmetry.", "Without a U, the gap in r²SCAN of a compound with moments on an open d shell can be several times too narrow.", "The ground state leaves out spin–orbit coupling, which is strong on Rh, and can change or remove the moments, and with them the order and any gap."], "on_the_method": {"known_error": "We have no test on magnets or on bands as narrow as its electrons' and holes', whose masses depend strongly on the functional, and whose real carriers often hop as small polarons."}}, "run_times": {"this_property": ["r²SCAN single point with band energies, 6 runs (28 atoms, 108 k-points, spin-polarised): from 31 s (bands at 1 k-point) to 4.1 min (bands at 320 k-points) on 16 vCPUs (AMD EPYC), summing to 14 min.", "BoltzTraP2, band interpolation and Boltzmann transport (28 atoms, 20 bands, 383 irreducible k-points): 8 s on 4 vCPUs (AMD EPYC).", "Together these used 3.7 vCPU-hours."]}}